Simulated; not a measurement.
{"formula": "ZnGeAs2", "space_group": "I-42d", "property": "formation and cohesive energy", "units": {"formation energy": "eV per atom", "cohesive energy": "eV per atom"}, "notes": ["The measured volume is a single paper's, mostly at room temperature, and other papers' can differ from it by 1 or 2%.", "These energies are for 0 K, without zero-point motion, and without spin–orbit coupling unless their method names it.", "The starting structure is a measured one from the Crystallography Open Database, with 8 atoms in the primitive cell.", "A method without structure_from relaxed the crystal itself. Its time sums all of its runs on this crystal, with any search of magnetic orders. A method with structure_from starts from that ground state, whose runs its time leaves out, and so does one with relaxed_again_from, which then relaxes the crystal by its own method. Runs on elements and free atoms, which many crystals share, are mostly left out too. Machines differ, so like runs' times can differ severalfold. K-points are counted before symmetry."], "calculated": {"the local density approximation": [{"method": "LDA", "program": "our DFT code", "notes": ["Its PAW files were made for PBE, and in tests two programs' LDA formation energies typically differed by 0.01 eV per atom, and by 0.02 in oxides."], "values": {"formation energy": -0.133}, "volume_above_measured_percent": -3.2, "vCPU_hours": 0.2, "longest_run": "Our DFT code, LDA relaxation (8 atoms, 147 k-points, 4 steps): 44 s on 4 vCPUs (Intel Xeon)"}], "GGAs": [{"method": "AM05", "program": "VASP 6.6.1", "values": {"formation energy": -0.14}, "volume_above_measured_percent": 0.2}, {"method": "BLYP", "program": "our DFT code", "values": {"formation energy": -0.181}, "volume_above_measured_percent": 11.5, "vCPU_hours": 0.44, "longest_run": "Our DFT code, BLYP single point with band energies (8 atoms, 245 k-points, bands at 105 k-points): 1.7 min on 4 vCPUs (Intel Xeon)"}, {"method": "PBE", "program": "VASP 6.6.1", "values": {"formation energy": -0.167}, "volume_above_measured_percent": 5.0}, {"method": "PBE", "program": "our DFT code", "values": {"formation energy": -0.167}, "volume_above_measured_percent": 4.8, "vCPU_hours": 0.31, "longest_run": "Our DFT code, PBE single point with band energies (8 atoms, 245 k-points, bands at 337 k-points): 35 s on 16 vCPUs (AMD EPYC)"}, {"method": "PBEsol", "program": "our DFT code", "values": {"formation energy": -0.131}, "volume_above_measured_percent": -0.2, "vCPU_hours": 0.25, "longest_run": "Our DFT code, PBEsol relaxation (8 atoms, 5×5×5 k-mesh, 4 steps): 85 s on 4 vCPUs (Intel Xeon)"}, {"method": "PBEsol", "program": "VASP 6.6.1", "values": {"formation energy": -0.132}, "volume_above_measured_percent": -0.2}, {"method": "revPBE", "program": "our DFT code", "values": {"formation energy": -0.148}, "volume_above_measured_percent": 7.2, "vCPU_hours": 0.42, "longest_run": "Our DFT code, revPBE relaxation (8 atoms, 5×5×5 k-mesh, 5 steps): 57 s on 4 vCPUs (Intel Xeon)"}, {"method": "RPBE", "program": "our DFT code", "values": {"formation energy": -0.145}, "volume_above_measured_percent": 8.2, "vCPU_hours": 0.56, "longest_run": "Our DFT code, RPBE single point with band energies (8 atoms, 245 k-points, bands at 105 k-points): 56 s on 4 vCPUs (Intel Xeon)"}], "GGAs with dispersion forces": [{"method": "BEEF-vdW", "program": "VASP 6.6.1", "values": {"formation energy": -0.166}, "volume_above_measured_percent": 7.1}, {"method": "optB86b-vdW", "program": "VASP 6.6.1", "values": {"formation energy": -0.145}, "volume_above_measured_percent": 2.1}, {"method": "optB88-vdW", "program": "VASP 6.6.1", "values": {"formation energy": -0.166}, "volume_above_measured_percent": 4.2}, {"method": "PBE+D3", "program": "our DFT code", "values": {"formation energy": -0.115}, "volume_above_measured_percent": 0.5, "vCPU_hours": 0.12, "longest_run": "Our DFT code, PBE+D3 single point (8 atoms, 75 k-points, spin-polarised): 27 s on 4 vCPUs (Intel Xeon)"}, {"method": "rev-vdW-DF2", "program": "VASP 6.6.1", "values": {"formation energy": -0.152}, "volume_above_measured_percent": 2.8}, {"method": "revPBE+D3", "program": "our DFT code", "values": {"formation energy": -0.075}, "volume_above_measured_percent": -1.2, "vCPU_hours": 0.17, "longest_run": "Our DFT code, revPBE+D3 relaxation (8 atoms, 5×5×5 k-mesh, 4 steps): 24 s on 4 vCPUs (Intel Xeon)"}, {"method": "rVV10", "program": "VASP 6.6.1", "values": {"formation energy": -0.148}, "volume_above_measured_percent": 6.9}, {"method": "vdW-DF-cx", "program": "VASP 6.6.1", "values": {"formation energy": -0.128}, "volume_above_measured_percent": 0.4}, {"method": "vdW-DF2", "program": "VASP 6.6.1", "values": {"formation energy": -0.176}, "volume_above_measured_percent": 15.2}, {"method": "vdW-DF3-opt2", "program": "VASP 6.6.1", "values": {"formation energy": -0.149}, "volume_above_measured_percent": 2.3}], "meta-GGAs": [{"method": "LAK", "program": "VASP 6.6.1", "values": {"formation energy": -0.25}, "volume_above_measured_percent": 6.1}, {"method": "MS2", "program": "VASP 6.6.1", "values": {"formation energy": -0.159}, "volume_above_measured_percent": -1.4}, {"method": "OFR2", "program": "VASP 6.6.1", "notes": ["In our tests this functional took one or more elements, which it isn't run on, to energies that seem too low by over 0.1 eV per atom. A compound could do the same."], "values": {"formation energy": -0.191}, "volume_above_measured_percent": -1.1}, {"method": "revTPSS", "program": "VASP 6.6.1", "notes": ["In our tests this functional took one or more elements, which it isn't run on, to energies that seem too low by over 0.1 eV per atom. A compound could do the same."], "values": {"formation energy": -0.104}, "volume_above_measured_percent": 0.8}, {"method": "r²SCAN", "program": "our DFT code", "values": {"formation energy": -0.229, "cohesive energy": 3.0}, "volume_above_measured_percent": 0.6, "vCPU_hours": 0.24, "longest_run": "Our DFT code, r²SCAN single point with band energies (8 atoms, 147 k-points, bands at 70 k-points): 69 s on 4 vCPUs (Intel Xeon)", "notes_on_the_results": {"notes": ["Its formation energy is from hcp Zn (space group P6_3/mmc), Ge (space group Fd-3m) and black As (space group Cmce, not its usual form)."]}}, {"method": "r²SCAN", "program": "VASP 6.6.1", "values": {"formation energy": -0.23, "cohesive energy": 2.99}, "volume_above_measured_percent": 0.7, "notes_on_the_results": {"notes": ["Its formation energy is from hcp Zn (space group P6_3/mmc), Ge (space group Fd-3m) and black As (space group Cmce, not its usual form)."]}}, {"method": "r²SCAN", "program": "ABINIT 10.8.3", "values": {"formation energy": -0.228}, "volume_above_measured_percent": 0.7, "notes_on_the_results": {"notes": ["Its formation energy is from hcp Zn (space group P6_3/mmc), Ge (space group Fd-3m) and black As (space group Cmce, not its usual form)."]}}, {"method": "r²SCAN+D3", "program": "our DFT code", "values": {"formation energy": -0.216}, "volume_above_measured_percent": -1.1, "vCPU_hours": 0.23, "longest_run": "Our DFT code, r²SCAN+D3 relaxation (8 atoms, 5×5×5 k-mesh, 4 steps): 70 s on 4 vCPUs (Intel Xeon)"}, {"method": "r²SCAN+D4", "program": "our DFT code", "values": {"formation energy": -0.225}, "volume_above_measured_percent": -0.6, "vCPU_hours": 0.34, "longest_run": "Our DFT code, r²SCAN+D4 relaxation (8 atoms, 5×5×5 k-mesh, 4 steps): 2.5 min on 4 vCPUs (Intel Xeon)"}, {"method": "r²SCAN+rVV10", "program": "our DFT code", "values": {"formation energy": -0.215, "cohesive energy": 3.18}, "volume_above_measured_percent": -0.6, "vCPU_hours": 0.32, "longest_run": "Our DFT code, r²SCAN+rVV10 single point (8 atoms, 75 k-points, spin-polarised): 79 s on 4 vCPUs (Intel Xeon)"}, {"method": "r²SCAN-L", "program": "VASP 6.6.1", "notes": ["In our tests this functional took one or more elements, which it isn't run on, to energies that seem too low by over 0.1 eV per atom. A compound could do the same."], "values": {"formation energy": -0.196}, "volume_above_measured_percent": 2.1}, {"method": "SCAN", "program": "VASP 6.6.1", "values": {"formation energy": -0.194}, "volume_above_measured_percent": -0.1}], "hybrid functionals": [{"method": "B3LYP", "program": "our DFT code", "values": {"formation energy": -0.236}, "volume_above_measured_percent": 6.4, "vCPU_hours": 4.4, "longest_run": "Our DFT code, B3LYP relaxation (8 atoms, 75 k-points, 4 steps): 7.1 min on 16 vCPUs (Intel Xeon)"}, {"method": "HSE06", "program": "our DFT code", "values": {"formation energy": -0.226}, "volume_above_measured_percent": 1.6, "vCPU_hours": 1.0, "longest_run": "Our DFT code, HSE06 relaxation (8 atoms, 75 k-points, 4 steps): 2.1 min on 16 vCPUs (Intel Xeon)"}, {"method": "HSE06", "program": "VASP 6.6.1", "values": {"formation energy": -0.227}, "volume_above_measured_percent": 1.7}, {"method": "HSE06+D3", "program": "our DFT code", "values": {"formation energy": -0.185}, "volume_above_measured_percent": -2.6, "vCPU_hours": 1.8, "longest_run": "Our DFT code, HSE06 single point with band energies (8 atoms, 5×5×5 k-mesh, bands at 3 k-points): 3.4 min on 16 vCPUs (Intel Xeon)"}, {"method": "HSEsol", "program": "our DFT code", "values": {"formation energy": -0.224}, "volume_above_measured_percent": -1.4, "vCPU_hours": 1.5, "longest_run": "Our DFT code, HSEsol relaxation (8 atoms, 75 k-points, 4 steps): 3.5 min on 16 vCPUs (Intel Xeon)"}, {"method": "PBE0", "program": "our DFT code", "values": {"formation energy": -0.229}, "volume_above_measured_percent": 1.3, "vCPU_hours": 2.2, "longest_run": "Our DFT code, PBE0 relaxation (8 atoms, 75 k-points, 4 steps): 5.9 min on 16 vCPUs (Intel Xeon)"}, {"method": "r²SCAN0", "program": "our DFT code", "values": {"formation energy": -0.271}, "volume_above_measured_percent": -0.7, "vCPU_hours": 1.8, "longest_run": "Our DFT code, r²SCAN0 relaxation (8 atoms, 75 k-points, 3 steps): 5.1 min on 16 vCPUs (Intel Xeon)"}, {"method": "r²SCANh", "program": "our DFT code", "values": {"formation energy": -0.245}, "volume_above_measured_percent": 0.0, "vCPU_hours": 0.86, "longest_run": "Our DFT code, r²SCANh relaxation (8 atoms, 75 k-points, 3 steps): 91 s on 16 vCPUs (Intel Xeon)"}]}}